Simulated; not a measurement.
{"formula": "IrS2", "space_group": "P-1", "property": "Bader charges", "method": {"name": "r²SCAN+rVV10, with Bader's analysis of the density", "program": "our DFT code", "known_error": "In our tests on over 100 crystals, our DFT code's and VASP's mean charges of an element differed by 0.01 e in the median, and by about 0.3 e at most, in perchlorates, where our DFT code's match a calculation with all the electrons."}, "notes": ["Sites are numbered by element in the order of the structure's list, and are given only where an element's atoms differ by 0.05 e or more.", "A Bader charge is not an oxidation state: in a salt it's usually smaller, and in an alloy it also counts how the atoms share the space.", "Our own script averages the atoms' charges, and gives any maximum of the density on a bond between two like atoms of a non-metal or metalloid to those atoms.", "Electrons between the atoms, as in an electride, count as an atom's unless the density has a maximum there.", "The values leave out spin–orbit coupling.", "The remaining notes are on the crystal's structure and ground state.", "The ground state's two gaps alone don't show whether spin–orbit coupling has inverted the bands."], "caution": "The crystal's structure or ground state is in some doubt; see the notes after the results.", "structure": {"cell": {"a": 3.57, "b": 5.738, "c": 6.081, "alpha": 116.24, "beta": 102.2, "gamma": 96.04}, "sites": [["Ir", "2i", 0.1916, 0.2172, 0.4877], ["S", "2i", 0.1694, 0.4821, 0.2775], ["S", "2i", 0.4321, 0.0477, 0.7631]], "relaxed_in": "r²SCAN+rVV10", "starting_structure": "a calculated one from the Open Quantum Materials Database"}, "values": {"mean_charges_e": {"Ir": 0.62, "S": -0.31}, "charges_of_unlike_sites_e": {"S1": -0.34, "S2": -0.28}, "mean_basin_volumes_Å3": {"Ir": 15.0, "S": 19.1}}, "ground_state": {"method": "r²SCAN+rVV10", "program": "our DFT code", "energy_above_hull_meV_per_atom": 111, "magnetic_order": "none"}, "notes_on_the_results": {"notes": ["The remaining notes are on the crystal's structure and ground state.", "The crystal lies 111 meV per atom above another structure of this formula, a measured one (COD 1538595) in space group Pnma.", "The ground state's bands, in r²SCAN+rVV10, touch or overlap only slightly, and that functional can close a real gap."]}, "run_times": {"this_property": ["Our DFT code, r²SCAN+rVV10 single point with Bader charges (6 atoms, 896 k-points): 9 s on 16 vCPUs (AMD EPYC)."]}}